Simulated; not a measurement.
{"formula": "HfPd5Ge", "space_group": "P4/mmm", "property": "plasma frequency and Fermi velocity", "method": {"name": "r²SCAN", "program": "The DFT code and BoltzTraP2 26.3.1", "known_error": "In our tests on 28 metals, its plasma frequencies missed the measured ones by 13% in the median and were mostly too high, most of all in the magnets Fe and FeSn, at 1.7 and 2.6 times the measured."}, "notes": ["BoltzTraP2 interpolated the bands from 180 irreducible k-points. The sums over the Fermi surface are at 300 K, without spin–orbit coupling. The plasma frequency is Drude's, unscreened. All electrons are taken to have one mean free path λ, which isn't calculated. Correlations that make electrons heavier are left out."], "values": {"plasma_frequency_eV": 2.94, "rms_fermi_velocity_1e5_m_per_s": 5.3, "resistivity_times_mean_free_path_1e-16_ohm_m2": 36.6, "lowest_plasma_frequency_eV": 2.84, "highest_plasma_frequency_eV": 2.98, "resistivity_times_mean_free_path_along_best_axis_1e-16_ohm_m2": 34.4, "resistivity_times_mean_free_path_along_worst_axis_1e-16_ohm_m2": 41.9}, "structure": {"cell": {"a": 4.011, "c": 6.963}, "sites": [["Hf", "1a", 0, 0, 0], ["Pd", "1c", 0.5, 0.5, 0], ["Pd", "4i", 0, 0.5, 0.282], ["Ge", "1d", 0.5, 0.5, 0.5]], "relaxed_in": "r²SCAN", "starting_structure": "a calculated one from the Alexandria database"}, "ground_state": {"method": "r²SCAN", "program": "dft", "energy_above_hull_meV_per_atom": 0, "magnetic_order": "none"}, "notes_on_the_results": {"notes": ["The plasma frequency is 2.98 eV in the ab plane and 2.84 along c, with a root mean square of 2.94. On their own k-mesh, these sums have 0.19 states per eV and atom at the Fermi level.", "The resistivity times λ is 34.4 × 10⁻¹⁶ Ω m² in the ab plane and 41.9 along c, with a harmonic mean of 36.6."]}, "run_times": {"this_property": ["r²SCAN single point with band energies, 2 runs (7 atoms, 384 k-points): 15 s (bands at 75 k-points) and 17 s (bands at 180 k-points) on 4 vCPUs.", "r²SCAN single point with band energies (7 atoms, 384 k-points, bands at 320 k-points): 12 s on 16 vCPUs (AMD EPYC).", "BoltzTraP2, band interpolation and Boltzmann transport, 2 runs (7 atoms, 3 bands): 5 s (75 irreducible k-points) and 5 s (180 irreducible k-points) on 4 vCPUs (AMD EPYC).", "Together these used 6.0 vCPU-minutes."]}}